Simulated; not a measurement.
{"formula": "WIr2Pt", "space_group": "Ama2", "property": "Bader charges", "method": {"name": "r²SCAN, with Bader's analysis of the density", "program": "our DFT code", "known_error": "In our tests on over 100 crystals, our DFT code's and VASP's mean charges of an element differed by 0.01 e in the median, and by about 0.3 e at most, in perchlorates, where our DFT code's match a calculation with all the electrons."}, "notes": ["A Bader charge is not an oxidation state: in a salt it's usually smaller, and in an alloy it also counts how the atoms share the space.", "Our own script averages the atoms' charges, and gives any maximum of the density on a bond between two like atoms of a non-metal or metalloid to those atoms.", "Electrons between the atoms, as in an electride, count as an atom's unless the density has a maximum there.", "The values leave out spin–orbit coupling."], "values": {"mean_charges_e": {"W": 1.36, "Ir": -0.42, "Pt": -0.52}, "mean_basin_volumes_Å3": {"W": 12.2, "Ir": 15.5, "Pt": 15.6}}, "structure": {"cell": {"a": 4.446, "b": 9.593, "c": 5.518}, "sites": [["W", "4b", 0.25, 0.1689, 0], ["Ir", "4b", 0.25, 0.1682, 0.4943], ["Ir", "4b", 0.25, 0.4202, 0.7504], ["Pt", "4b", 0.25, 0.4148, 0.254]], "relaxed_in": "r²SCAN", "starting_structure": "a calculated one from the Open Quantum Materials Database"}, "ground_state": {"method": "r²SCAN", "program": "our DFT code", "energy_above_hull_meV_per_atom": 80, "magnetic_order": "none"}, "run_times": {"this_property": ["Our DFT code, r²SCAN single point with Bader charges (8 atoms, 768 k-points): 47 s on 4 vCPUs (AMD EPYC)."]}}